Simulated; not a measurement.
{"reaction": "HfF4(CO) → HfF4 + CO", "what": "Loss of CO from carbonyltetrafluorohafnium as a neutral molecule, in the gas", "ligands": {"CO": "carbonyl"}, "about": "Each species is calculated as one uncharged molecule in vacuum, in its lowest form found, whatever its form in a real solid, liquid or vapour. Molecules are chosen to fill series, and some have never been made.", "series": ["Loss of CO from MF4(CO) as a neutral molecule, in the gas", "Loss of L from HfF4L as a neutral molecule, in the gas", "Loss of CO from Hf(CO)Z4 as a neutral molecule, in the gas"], "method": {"program": "The DFT code, in Gaussian basis sets, with all electrons and scalar relativity (X2C).", "structures": "Shapes, conformers and spins were searched with the learned potential OrbMol-v2. The lowest few of each spin were then relaxed in PBE0-D3(BJ), which also gave the harmonic vibrations. That used x2c-TZVPPall on C and H, and the energies' basis on other atoms.", "energies": "Single points on those structures, each with a search for lower electronic states, in x2c-TZVPPall (quadruple zeta from K on) with added diffuse functions, and with no counterpoise correction. Open shells are unrestricted, and so is a singlet where that lowers it. Each species has the spin that is lowest in ωB97M-V, which is the main method. ωB97M(2) is a double hybrid.", "CCSD(T)": "On restricted Hartree–Fock orbitals, in x2c-TZVPPall, plus MP2's change on going to x2c-QZVPPall with added diffuse functions. Hf to Hg instead have cc-pwCVTZ-PP and cc-pwCVQZ-PP, with core potentials. The valence is correlated, with any shells just under it, and the rest is frozen. It isn't extrapolated to a complete basis.", "thermal_terms": "An ideal gas at 1 bar, of rigid rotors with PBE0-D3(BJ)'s unscaled harmonic vibrations. The entropy of modes under about 100 cm⁻¹ is damped by Grimme's formula. Only one conformer counts, so entropies and free energies of floppy molecules are rough. All the methods share these terms, and the spin–orbit shift.", "charges_and_bond_orders": "Intrinsic charges and spin populations come from the DFT code's own form of intrinsic atomic orbitals, and bond orders are Wiberg–Mayer indices in similar orbitals.", "spin_orbit_coupling": "Its shift is that of self-consistent two-component PBE0, in a triple-zeta basis with spin–orbit core potentials on heavy atoms. A light degenerate radical has its first-order lowering instead, and a free F, Cl or Br atom has its hydride's shift plus that lowering (an atom's from the DFT code's built-in PBE atom)."}, "check_against_measurements": "This reaction counts as unchecked, as the check had too few cases like it. On 25 measured binding enthalpies of neutral ligands (mostly CO on transition metals, and amines and ethers on group 13), ωB97M-V is off by a mean of 13 kJ/mol (12%), and misses the marks that were set beforehand.", "check_of_the_search": "Of 139 random reactions that were searched again, with 2.5 times the effort and other random starts, 0 of 263 species and 2 of 32 saddles came out over 4 kJ/mol lower. The largest fall in a barrier was 41 kJ/mol (13%). The reaction enthalpies moved by a mean of 0.1 kJ/mol (0.04%). That leaves out 1 whose repeat hadn't ended.", "products_less_reactants": {"enthalpy_at_298_K_kJ_per_mol": {"ωB97M-V": 27.5, "PBE0-D3(BJ)": 27.1, "r²SCAN-D4": 29.3, "ωB97M(2)": 30.3, "CCSD(T)": 27.3}, "agreement": "The 5 values agree on its sign. They span 3 kJ/mol, or 12% of ωB97M-V's.", "its_parts_kJ_per_mol": {"ωB97M-V electronic energy": 32.1, "spin–orbit shift": -0.1, "PBE0-D3(BJ) zero-point energy": -4.7, "heating to 298 K": 0.2}, "PBE0-D3(BJ)_entropy_at_298_K_J_per_mol_K": 122, "ωB97M-V_Gibbs_energy_at_1_bar_kJ_per_mol": {"298 K": -9, "500 K": -35, "700 K": -61}, "D3(BJ)_dispersion's_part_of_PBE0's_value_kJ_per_mol": 4.6}, "the_broken_bond_in_PBE0-D3(BJ)": {"ligand": "CO", "distances_Å": {"Hf–C": 2.683}, "bond_order": 0.24, "relaxed_force_constant_N_per_m": 27, "ligand's_intrinsic_charge_e": 0.12, "ligand's_Bader_charge_e": 0.04, "electronic_energy_to_part_the_unrelaxed_fragments_kJ_per_mol": 40, "their_relaxation_afterwards_kJ_per_mol": {"the rest": -9, "the ligand": 0}}, "ceilings_on_the_rate": {"method": "A rough ceiling, as no path was searched: the equilibrium constant, times the rate at which the two products would rejoin if every collision of hard spheres 5 Å across did so, and at most kT/h. A barrier to rejoining, a change of spin or the need to line up makes the real rate lower, perhaps by powers of ten. It's the forward rate alone, in the high-pressure limit, so a small molecule at a reactor's pressure can be far slower, and a surface far faster. The rates aren't checked against measurements, and an error of 10 kJ/mol changes one 8-fold at 300 °C. The methods share their entropies, whose error can be tenfold too, and isn't in the spread.", "200 °C": "In every method it's at the cap that kT/h sets, 10^13.0 per s, so the energies don't limit it.", "300 °C": "In every method it's at the cap that kT/h sets, 10^13.1 per s, so the energies don't limit it.", "400 °C": "In every method it's at the cap that kT/h sets, 10^13.1 per s, so the energies don't limit it."}, "species": [{"species": "HfF4(CO)", "name": "carbonyltetrafluorohafnium", "formula": "CF4HfO", "spin": "singlet", "starts_relaxed": {"by the learned potential": 32, "by DFT, until clearly higher": 6}, "in_PBE0-D3(BJ)": {"bonds_to_the_centre": [{"ligand": "F", "count": 3, "distances_Å": {"Hf–F": 1.9}, "bond_order": 0.81, "relaxed_force_constant_N_per_m": 401, "ligand's_intrinsic_charge_e": -0.51}, {"ligand": "F", "count": 1, "distances_Å": {"Hf–F": 1.889}, "bond_order": 0.84, "relaxed_force_constant_N_per_m": 430, "ligand's_intrinsic_charge_e": -0.49}, {"ligand": "CO", "count": 1, "distances_Å": {"Hf–C": 2.683}, "bond_order": 0.24, "relaxed_force_constant_N_per_m": 27, "ligand's_intrinsic_charge_e": 0.12}], "angles_degrees": {"C–Hf–F": [76, 180], "F–Hf–F": [103, 104, 115]}, "centre's_charge_e": {"intrinsic": 1.89, "Bader": 2.81}, "dipole_moment_D": 2.46, "highest_filled_level_eV": -11.51, "orbital_gap_eV": 9.43, "zero_point_energy_kJ_per_mol": 39.1, "entropy_at_298_K_J_per_mol_K": 403, "strongest_harmonic_infrared_bands_[cm⁻¹,km/mol]": [[179, 31], [191, 42], [642, 436], [670, 38], [2296, 74]], "atoms_Å": "Hf 0.000 0.000 0.000; F -1.214 -1.418 -0.351; F 1.825 -0.523 0.089; F -0.087 1.054 -1.565; F -0.553 1.195 1.370; C 0.119 -1.495 2.224; O 0.168 -2.113 3.154"}}, {"species": "HfF4", "name": "hafnium tetrafluoride", "formula": "F4Hf", "spin": "singlet", "starts_relaxed": {"by the learned potential": 16, "by DFT, until clearly higher": 3}, "in_PBE0-D3(BJ)": {"bonds_to_the_centre": [{"ligand": "F", "count": 4, "distances_Å": {"Hf–F": 1.887}, "bond_order": 0.84, "relaxed_force_constant_N_per_m": 435, "ligand's_intrinsic_charge_e": -0.5}], "angles_degrees": {"F–Hf–F": [109, 110]}, "centre's_charge_e": {"intrinsic": 1.99, "Bader": 2.82}, "dipole_moment_D": 0.0, "highest_filled_level_eV": -12.18, "orbital_gap_eV": 11.22, "zero_point_energy_kJ_per_mol": 21.0, "entropy_at_298_K_J_per_mol_K": 327, "strongest_harmonic_infrared_bands_[cm⁻¹,km/mol]": [[166, 71], [661, 463]], "atoms_Å": "Hf 0.000 0.000 0.000; F 1.370 -1.040 -0.776; F 0.581 1.788 0.159; F -0.416 -0.680 1.710; F -1.536 -0.066 -1.095"}}, {"species": "CO", "name": "carbon monoxide", "formula": "CO", "smiles": "[C-]#[O+]", "spin": "singlet"}], "run_times": ["search over shapes, conformers and spins, with the learned potential OrbMol-v2, 3 runs (2 to 7 atoms): 11 to 29 s each on 4 vCPUs (AMD EPYC, Intel Xeon).", "PBE0-D3(BJ) relaxations and vibrations, in the DFT code, 3 runs (2 to 7 atoms): 6 to 800 s each on 4 vCPUs (AMD EPYC).", "single points in four functionals, with PBE0's charges and bond orders, in the DFT code, 3 runs (2 to 7 atoms): 9 to 120 s each on 4 vCPUs (AMD EPYC).", "PBE0 single points without and with spin–orbit coupling, in the DFT code, 3 runs (2 to 7 atoms): 3 to 13 s each on 4 vCPUs (AMD EPYC).", "CCSD(T) in a triple-zeta basis, and MP2 in a quadruple-zeta one, in the DFT code (7 atoms): 77 s on 16 vCPUs (AMD EPYC).", "CCSD(T) in a triple-zeta basis, and MP2 in a quadruple-zeta one, in the DFT code (5 atoms): 28 s on 8 vCPUs (AMD EPYC).", "CCSD(T) in a triple-zeta basis, and MP2 in a quadruple-zeta one, in the DFT code (2 atoms): 3 s on 4 vCPUs (AMD EPYC).", "PBE0-D3(BJ) single points of the two unrelaxed fragments, in the DFT code (5 atoms): 14 s on 4 vCPUs (AMD EPYC)."]}